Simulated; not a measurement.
{"formula": "CaYRh", "space_group": "I4mm", "property": "Bader charges", "method": {"name": "r²SCAN+rVV10, with Bader's analysis of the density", "program": "our DFT code", "known_error": "In our tests on over 100 crystals, our DFT code's and VASP's mean charges of an element differed by 0.01 e in the median, and by about 0.3 e at most, in perchlorates, where our DFT code's match a calculation with all the electrons."}, "notes": ["A Bader charge is not an oxidation state: in a salt it's usually smaller, and in an alloy it also counts how the atoms share the space.", "Our own script averages the atoms' charges, and gives any maximum of the density on a bond between two like atoms of a non-metal or metalloid to those atoms.", "Electrons between the atoms, as in an electride, count as an atom's unless the density has a maximum there."], "caution": "The crystal's structure or ground state is in some doubt; see the notes after the results.", "values": {"mean_charges_e": {"Ca": 1.19, "Y": 0.96, "Rh": -2.15}, "mean_basin_volumes_Å3": {"Ca": 16.8, "Y": 26.1, "Rh": 34.2}}, "structure": {"cell": {"a": 3.416, "c": 13.204}, "sites": [["Ca", "2a", 0, 0, 0], ["Y", "2a", 0, 0, 0.2543], ["Rh", "2a", 0, 0, 0.6406]], "relaxed_in": "r²SCAN+rVV10", "starting_structure": "a calculated one from the Alexandria database"}, "ground_state": {"method": "r²SCAN+rVV10", "program": "our DFT code", "energy_above_hull_meV_per_atom": 124, "magnetic_order": "ferromagnetic", "kind_of_order_is_decided_in_this_method": false}, "notes_on_the_results": {"notes": ["The remaining notes are on the crystal's structure and ground state.", "The magnetic order is undecided, since the lowest states are too close to rank with confidence. DFT often gives a metal weak moments that the real one lacks, so this one's may not be real."]}, "run_times": {"this_property": ["Our DFT code, r²SCAN+rVV10 single point with Bader charges, 2 runs (3 atoms, 3,087 k-points, spin-polarised): 27 to 44 s each on 16 vCPUs (AMD EPYC)."]}}